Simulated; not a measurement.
{"formula": "NaLiZrSe3", "space_group": "P2_1/m", "property": "relaxed structure and formation energy", "method": {"name": "r²SCAN", "program": "dft", "known_error": "On compounds other than oxides and halides in our tests, it missed measured formation enthalpies by 0.06 eV per atom and volumes by 1.6% on average. Its competing phases and elements may have used any of our builds. Put on one zero, their energies agreed within 0.13 meV per atom in nine of ten, but about one magnetic run in fifty ended in another state."}, "notes": ["DFT took every step of the relaxation. No distortion of lower symmetry was looked for, except any that an order of spins or orbitals brings, so the crystal may be unstable against one.", "The hull is built from a list of measured and predicted phases of these elements, in the same method. Most of those were relaxed by a learned potential and then loosely by DFT, which in a few left the potential's cell as it was.", "In our tests the cohesive energies of 22 transition metals missed by 0.4 eV per atom on average, and a compound carries its elements' errors in proportion.", "A label such as Se1 counts that element's sites, in the structure's order.", "Our list of phases has no other structure of this formula, so none was compared.", "The gap in r²SCAN is typically 20 to 30% too narrow, by our tests."], "values": {"formation_energy_eV_per_atom": -1.52, "energy_above_hull_meV_per_atom": 28, "cohesive_energy_eV_per_atom": 4.17, "band_gap_eV": 1.45, "gap_is_direct": false, "least_direct_gap_eV": 1.5, "density_g_per_cm3": 4.16, "volume_Å3_per_atom": 23.82, "magnetic_order": "none", "dimensions_of_bonding": 3, "is_polar": false, "nearest_neighbours_Å": {"Li–Se": 2.56, "Zr–Se": 2.58, "Na–Se": 2.9}, "neighbours": {"Na": "6 Se at 2.90 to 3.06 Å [NaSe₆ octahedron, angles 81 to 99°]", "Li": "4 Se (1 at 2.56, 2 at 2.57 and 1 at 2.60 Å) [LiSe₄, with angles of 98, 100, 103 and 147°]", "Zr": "6 Se at 2.58 to 2.85 Å [ZrSe₆ octahedron, uneven bonds, angles 83 to 95°]", "Se1": "3 Li (2 at 2.57 and 1 at 2.60 Å), 1 Zr at 2.58 Å and 2 Na at 2.90 Å", "Se2": "1 Li at 2.56 Å, 2 Zr at 2.66 Å and 1 Na at 2.92 Å", "Se3": "3 Zr (2 at 2.79 and 1 at 2.85 Å) and 3 Na (2 at 3.02 and 1 at 3.06 Å)"}, "shortest_distances_of_other_pairs_Å": {"Li–Li": 3.22, "Li–Zr": 3.44, "Na–Li": 3.79, "Na–Na": 3.93, "Zr–Zr": 3.93}, "lowest_mixture_of_other_formulas": [{"formula": "Na3LiZr2Se6", "space_group": "C2/m", "share_of_atoms": 0.667, "formation_energy_eV_per_atom": -1.55, "structure_is_from": "Alexandria"}, {"formula": "Li2ZrSe3", "space_group": "C2/m", "share_of_atoms": 0.333, "formation_energy_eV_per_atom": -1.541, "structure_is_by_analogy": true}], "energy_above_that_mixture_meV_per_atom": 28}, "structure": {"cell": {"a": 7.32, "b": 3.932, "c": 10.091, "beta": 100.25}, "sites": [["Na", "2e", 0.1148, 0.25, 0.1654], ["Li", "2e", 0.8291, 0.25, 0.4442], ["Zr", "2e", 0.3753, 0.25, 0.8207], ["Se", "2e", 0.0464, 0.25, 0.6775], ["Se", "2e", 0.4952, 0.25, 0.3143], ["Se", "2e", 0.7171, 0.25, 0.0065]], "relaxed_in": "r²SCAN", "before_relaxation": {"source": "a calculated one from the Alexandria database", "space_group": "P2_1/m", "cell": {"a": 7.469, "b": 3.938, "c": 10.327, "beta": 102.57}, "sites": [["Na", "2e", 0.1225, 0.25, 0.1666], ["Li", "2e", 0.8418, 0.25, 0.4363], ["Zr", "2e", 0.3668, 0.25, 0.8231], ["Se", "2e", 0.0345, 0.25, 0.6784], ["Se", "2e", 0.5094, 0.25, 0.3094], ["Se", "2e", 0.7161, 0.25, 0.006]]}}, "notes_on_the_results": {"notes": ["Through its 6 Se, Na shares edges with 4 Na, 1 Li and 5 Zr, and corners with 5 Li and 3 Zr. Through its 4 Se, Li shares edges with 1 Na, 2 Li and 2 Zr, and corners with 5 Na, 2 Li (Li–Se–Li 100°) and 1 Zr. Through its 6 Se, Zr shares edges with 5 Na, 2 Li and 4 Zr, and corners with 3 Na and 1 Li.", "The formation energy is relative to bcc Na, bcc Li, ω-Zr (lower in r²SCAN than its usual form) and trigonal Se.", "No moments survive from a start with parallel spins.", "The band gap is indirect, from Γ to the zone-boundary point k = (0, 0, 0.5). The least direct gap lies at Γ. Here k is in the reciprocal axes of the conventional cell."]}, "run_times": {"relaxation_and_ground_state": ["The learned potential PET-MAD, first guess at the structure, which DFT may not use (12 atoms): 12 s on 4 vCPUs (AMD EPYC).", "r²SCAN single point, 4 runs (12 atoms): from 21 s (30 k-points, spin-polarised) to 29 s (36 k-points, spin-polarised) on 4 vCPUs (Intel Xeon), summing to 99 s.", "r²SCAN relaxation, 3 runs (12 atoms): from 20 s (24 k-points, 5 steps) to 37 s (36 k-points, 7 steps) on 4 vCPUs (Intel Xeon), summing to 86 s.", "r²SCAN single point with band energies (12 atoms, 36 k-points, bands at 88 k-points): 18 s on 16 vCPUs (Intel Xeon).", "r²SCAN single point with band energies (12 atoms, 36 k-points, bands at 20 k-points): 22 s on 4 vCPUs (Intel Xeon).", "Together these used 19 vCPU-minutes."]}}